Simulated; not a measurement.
{"formula": "Ta2AuZn", "space_group": "P4mm", "property": "orbital make-up of the electronic states", "method": {"name": "r²SCAN, with Löwdin's projections of the states", "program": "our DFT code", "known_error": "In our tests on 61 crystals, our DFT code and VASP agreed within 0.05 eV on a centre and 1 point on a share nine times in ten, but another choice of orbitals often changes a share by 10 to 60% of itself, and typically moves a centre by 0.1 eV, or by 0.3 for an early metal's d and 0.7 for a metal's p."}, "notes": ["Our DFT code projects the states on free atoms' orbitals, made orthogonal by Löwdin's method, and our own script averages over energy, so counts and shares are approximate.", "A shell's centre is the mean energy of the middle 80% of its filled states, over all its element's atoms, and its marks are the means around their 10% and 90% points. Its count includes its share of the bonds, so a formally empty shell has one too.", "In our tests against measurement (in arXiv:1505.05245 and arXiv:2007.11150), r²SCAN put the d states of Zn and Cd 1.6 to 3.2 eV too high.", "Energies are from the Fermi level, and states are counted down to −12 eV, or −17 for Ta 5d and Zn 3d. A shell may have gaps between its marks, so its centre is a mean and needn't be a level. Weight in a distant band can pull a mark far out, and the centre too.", "Densities of states are of both spins, and are converged to about 5%, except beside narrow peaks and in dips. Those at the Fermi level are averaged over about 0.1 eV, so beside a steep edge they take in its tail.", "The rest of the states lies in shells that aren't named, such as most elements' outer s, or in no orbital, as between the atoms. Most metals' empty p shells aren't projected on, so their neighbours' counts and shares take in part of that weight.", "These states are calculated without spin–orbit coupling, which would split Au 5d and Ta 5d."], "structure": {"cell": {"a": 2.828, "c": 8.364}, "sites": [["Ta", "1a", 0, 0, 0], ["Ta", "1b", 0.5, 0.5, 0.2736], ["Au", "1a", 0, 0, 0.5279], ["Zn", "1b", 0.5, 0.5, 0.7581]], "relaxed_in": "r²SCAN", "starting_structure": "a calculated one from the Alexandria database"}, "values": {"filled_shells": {"Ta 5d": {"electrons_per_atom": 4.2, "centre_eV": -2.1, "lower_mark_eV": -5.0, "upper_mark_eV": -0.4}, "Au 5d": {"electrons_per_atom": 9.6, "centre_eV": -5.31, "lower_mark_eV": -7.1, "upper_mark_eV": -3.3}, "Zn 3d": {"electrons_per_atom": 9.9, "centre_eV": -7.6, "lower_mark_eV": -8.0, "upper_mark_eV": -6.8}}, "states_at_the_fermi_level_per_eV_per_atom": 0.59, "mean_states_per_eV_per_atom_in_ranges_from_the_fermi_level": {"−1.5 to 0 eV": 0.73, "−0.3 to 0 eV": 0.7, "0 to 0.3 eV": 0.5, "0 to 1.5 eV": 0.43}, "shares_at_the_fermi_level_percent": {"Ta 5d": 69, "Au 5d": 5, "Zn 3d": 1, "the rest": 26}, "states_at_the_fermi_level_per_eV_per_atom_of_its_element": {"Ta 5d": 0.81, "Au 5d": 0.11, "Zn 3d": 0.013}}, "ground_state": {"method": "r²SCAN", "program": "our DFT code", "energy_above_hull_meV_per_atom": 83, "magnetic_order": "none"}, "notes_on_the_results": {"notes": ["Within 1.5 eV of the Fermi level the density of states, per eV and atom and averaged over about 0.1 eV, is highest (1.11) at −1.40 eV. It stays above half of that from −2.12 to −1.18 eV, which reaches beyond those 1.5 eV. Within 1.5 eV of the Fermi level it is lowest (0.25) at +1.40 eV."]}, "run_times": {"this_property": ["Our DFT code, r²SCAN single point with density of states (4 atoms, 845 k-points, 4,232-point k-mesh for the density of states): 43 s on 4 vCPUs (Intel Xeon)."]}}